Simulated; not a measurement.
{"formula": "Ca3(PO4)2", "space_group": "P2_1/c", "property": "relaxed structure and formation energy", "method": {"name": "r²SCAN", "program": "dft", "known_error": "On oxides and halides in our tests, it missed measured formation enthalpies by 0.07 eV per atom and volumes by 1% on average. Its competing phases and elements may have used any of our builds. Put on one zero, their energies agreed within 0.13 meV per atom in nine of ten, but about one magnetic run in fifty ended in another state."}, "notes": ["The hull is built from a list of measured and predicted phases of these elements, in the same method. Most of those were relaxed by a learned potential and then loosely by DFT, which in a few left the potential's cell as it was.", "A label such as Ca1 counts that element's sites, in the structure's order.", "The formation energy is relative to fcc Ca, black P (measured enthalpies usually start from red P or else from white P, which lies higher) and O₂ molecules.", "The gap in r²SCAN is typically 20 to 30% too narrow, by our tests."], "caution": "Some of these results are doubtful; see the notes after them.", "structure": {"cell": {"a": 5.448, "b": 9.388, "c": 9.573, "beta": 123.76}, "sites": [["Ca", "2a", 0, 0, 0], ["Ca", "4e", 0.0655, 0.1449, 0.6356], ["P", "4e", 0.3161, 0.6928, 0.2926], ["O", "4e", 0.1614, 0.5909, 0.1404], ["O", "4e", 0.2012, 0.6531, 0.7373], ["O", "4e", 0.2378, 0.649, 0.4188], ["O", "4e", 0.35, 0.1848, 0.1273]], "relaxed_in": "r²SCAN", "before_relaxation": {"source": "a guess, made by putting other elements into another crystal's structure, and relaxing or resizing it with learned potentials", "space_group": "P2_1/c", "cell": {"a": 5.412, "b": 9.224, "c": 9.641, "beta": 121.32}, "sites": [["Ca", "2a", 0, 0, 0], ["Ca", "4e", 0.053, 0.1424, 0.6351], ["P", "4e", 0.3209, 0.6918, 0.2835], ["O", "4e", 0.1887, 0.591, 0.1336], ["O", "4e", 0.2054, 0.6517, 0.7309], ["O", "4e", 0.2203, 0.641, 0.3988], ["O", "4e", 0.348, 0.1874, 0.1306]]}}, "values": {"formation_energy_eV_per_atom": -3.082, "energy_above_hull_meV_per_atom": 56, "cohesive_energy_eV_per_atom": 5.83, "band_gap_eV": 5.24, "gap_is_direct": true, "least_direct_gap_eV": 5.24, "density_g_per_cm3": 2.53, "volume_Å3_per_atom": 15.65, "magnetic_order": "none", "dimensions_of_bonding": 3, "is_polar": false, "nearest_neighbours_Å": {"P–O": 1.53, "Ca–O": 2.26}, "neighbours": {"Ca1": "6 O (2 at 2.31, 2 at 2.36 and 2 at 2.38 Å) [CaO₆ octahedron, angles 80 to 100°]", "Ca2": "5 O at 2.26 to 2.41 Å", "P": "4 O (1 at 1.53, 2 at 1.54 and 1 at 1.55 Å)", "O1, O2, O3 and O4": "1 P at 1.53 to 1.55 Å and 2 Ca at 2.26 to 2.41 Å"}, "shortest_distances_of_other_pairs_Å": {"Ca–Ca": 3.52}, "lowest_mixture_of_other_formulas": [{"formula": "Ca10O(PO4)6", "space_group": "P-6", "share_of_atoms": 0.788, "formation_energy_eV_per_atom": -3.139, "structure_is_from": "the Materials Project"}, {"formula": "Ca2P2O7", "space_group": "P4_1", "share_of_atoms": 0.211, "formation_energy_eV_per_atom": -3.003}], "energy_above_that_mixture_meV_per_atom": 28}, "measured": ["Measured on Ca3(PO4)2 (phase not stated): cohesive energy 7278 kJ/mol (298 K, standard enthalpy of atomisation).", "Measured on Ca3(PO4)2 (phase not stated): cohesive energy 7278 kJ/mol (298 K, enthalpy of atomisation at 298.15 K).", "Measured on Ca3(PO4)2 (phase not stated): cohesive energy 7278 kJ/mol, or 5.8024 eV per atom (298 K, standard enthalpy of atomisation).", "Measured: density 2.81 g/cm³ (α, single crystal).", "Measured: density 2.86 g/cm³ (α).", "Measured: formation enthalpy -4126 kJ/mol (α, 298 K).", "Measured: formation enthalpy -4126.3 kJ/mol (α, 298.15 K).", "Measured: formation enthalpy -4137.6 kJ/mol (α, 298 K).", "Measured on Ca3P2O8 (R-3m): volume 11.42 Å³/atom (diffraction)."], "notes_on_the_results": {"notes": ["DFT reaches this structure both by itself and after a learned potential has taken the relaxation's first steps. No distortion of lower symmetry was looked for, except any that an order of spins or orbitals brings, so the crystal may be unstable against one.", "Through its 6 O, Ca1 shares edges with 2 Ca, and corners with 2 Ca (Ca–O–Ca 113°) and 6 P. Through its 5 O, Ca2 shares edges with 2 Ca and 1 P, and corners with 1 Ca (Ca–O–Ca 113°) and 3 P. Through its 4 O, P shares an edge with 1 Ca, and corners with 6 Ca.", "The crystal lies 56 meV per atom above another structure of this formula, one from the Materials Project in space group R3. That structure has a formation energy of −3.138 eV per atom and 12.9 Å³ per atom, and is listed with 91 atoms in its primitive cell. On its own mesh of k-points, that structure's gap is 5.9 eV in r²SCAN.", "Another structure of this formula, a measured one (COD 9005865) in space group R-3m, lies 41 meV per atom below the crystal.", "No moments survive from a start with parallel spins.", "The band gap is direct, at Γ. The valence bands are as high at a point near k = (0, 0.04, 0.16), to within 0.01 eV. Here k is in the reciprocal axes of the conventional cell."]}, "run_times": {"relaxation_and_ground_state": ["The learned potential PET-MAD, first guess at the structure, which DFT may not use (26 atoms): 17 s on 4 vCPUs (AMD EPYC).", "r²SCAN single point, 3 runs (26 atoms): from 9 s (24 k-points, spin-polarised) to 18 s (108 k-points) on 16 vCPUs (AMD EPYC), summing to 37 s.", "r²SCAN relaxation, 2 runs (26 atoms, 6 steps): 11 s (16 k-points) and 12 s (24 k-points) on 16 vCPUs (AMD EPYC).", "r²SCAN single point with band energies, 2 runs (26 atoms, 24 k-points): 7 s (bands at 12 k-points) and 20 s (bands at 68 k-points) on 16 vCPUs (AMD EPYC).", "r²SCAN single point with band energies (26 atoms, 24 k-points, bands at 10 k-points): 18 s on 4 vCPUs (AMD EPYC).", "Together these used 26 vCPU-minutes."]}}